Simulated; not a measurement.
{"material": "Sn on InAlP₂(110)", "family": "semiconductors under one contact", "design": {"semiconductor": "InAlP2", "face": "(110)", "contact": "Sn"}, "name": "Sn on InAlP₂(110)", "semiconductor": "InAlP2", "semiconductor_face": "(110)", "contact": "Sn", "contact_structure": "white tin", "contact_space_group": "I4_1/amd", "spin": "none, so any magnetic order is left out", "terminating_element": null, "segregated_element": null, "method": "Periodic cells of alternating semiconductor and contact, each with two interfaces and its own orientation of the contact, which takes the strain. The learned potential PET-MAD chose each cell's endings and arrangement. Our DFT code then relaxed all but the semiconductor's middle in r²SCAN (PAW, 480 eV). A barrier joins r²SCAN's Fermi level to the bulk's HSE06 band edges through the electrostatic potential in that middle, with spin–orbit coupling in the valence edge. It and the interface energy are means of the cell's two interfaces. The interface energy is against the bulk semiconductor and the strained contact, whose strain energy is the learned potential's, at the chemical potentials given, which are in the middle of any range that is left free, and against the pure element for any added atoms. That with no reservoir has each cell at the potentials that favour it least, of those that the two crystals allow with the difference between the two mixed elements held as given. A relaxation has settled once its forces are under 0.12 eV/Å and the next step promises under 0.03 eV, or once they are under 0.35 eV/Å and two steps have gained under 0.03 eV.", "check_against_measurements": {"summary": "The calculated electron barriers were compared with 84 published values, for cleanly laid metals and a few silicides on 16 semiconductors, and their difference between two semiconductors under one contact was 0.42 eV off (root mean square), or 0.38 eV without two partly finished cases. Diamond, SiC, GaN and ZnO were then set aside, as their barriers had been 0.6 to 1.2 eV off in separate checks of changing the contact, and on the other eleven it was 0.30 eV off, against 0.58 eV for predicting none, with barriers that were 0.16 eV too low on average, and nearly 0.4 eV on ZnS, ZnTe and CdTe. The difference between two contacts on one III–V crystal was worse than predicting none, and so was that between two nitrides or other such compounds on Si or Ge. On Ge, counting a later comparison, six of the seven contacts that were calculated under 0.35 eV measure 0.49 to 0.60. The ordered alloys, InAs, GaSb, AlSb, AlP, BP, BAs, BeTe, CdSe, the polar faces of CdS, compound contacts on any of these but Si and Ge, hole barriers, interface energies and the effect of changing the face are unchecked.", "properties": {"electron barrier": {"bar": "missed, with an error in a change of 0.42 eV, against a bar of 0.40 and 1.50 for predicting no change, once two partly finished cases are counted", "least_change_taken_as_resolved": "0.45 eV"}}, "failed": {"a barrier's change between two contacts on one III–V crystal": "an error in a change of 0.22 eV, against a bar of 0.40 and 0.17 for predicting no change", "a barrier's change between two nitrides or other such compounds on Si or Ge": "an error in a change of 0.36 eV, against a bar of 0.40 and 0.26 for predicting no change"}}, "notes": ["every interface is clean and at 0 K; the search lets the outer 3 to 4 Å of each crystal mix, which for a reactive metal can take up most or all of the contact, as that may be only 11 Å thick", "the search is short and can miss the lowest arrangement, and the barriers have no image lowering or band bending", "the k-mesh is shifted to leave out the zone's centre, so states at a band's very edge aren't sampled; a negative barrier means that the Fermi level lies in the band, and its size is rough", "VASP supplied the band edges' small steps from the k-mesh to the true extrema, and the spin–orbit shift", "the two mixed elements' chemical potentials differ as the energies of formation of InP and AlP do, or as nearly as the contact allows", "InAlP₂ is an ordered crystal, which stands for the alloy with equal parts"], "caution": "Some of these results are doubtful; see the notes after them.", "electron_barrier_eV": 1.1, "hole_barrier_eV": 1.13, "hse06_band_gap_eV": 2.23, "interface_energy_J_per_m2": 0.54, "interface_energy_with_no_reservoir_J_per_m2": 0.59, "values_are": "means over the cells", "cells_without_a_result": 0, "barrier_standard_error_eV": 0.07, "barrier_standard_error_is": "from the 0.14 eV by which such a contact's cells usually scatter", "chemical_potentials_against_the_elements_eV": {"In": -0.36, "Al": -1.1, "P": -0.36, "Sn": 0.0}, "cells": [{"contact_face": "(100)", "contact_strains_percent": [2.9, -1.4], "area_angstrom2": 114.2, "formula": "Al30In33P65Sn58", "electron_barrier_eV": 1.09, "hole_barrier_eV": 1.15, "interface_energy_J_per_m2": 0.48, "k_mesh": [4, 2, 1], "largest_force_eV_per_angstrom": 0.09, "relaxation_settled": true, "thickest_mixed_layer_angstrom": 0.2, "contact_atoms": 58, "contact_atoms_over_3.6_angstrom_from_the_semiconductors": 41, "structure_from_the_learned_potential": {"lattice_angstrom": [[-8.024, 5.692, 0.0], [-4.012, -11.384, 0.0], [-2.977, 2.209, 41.709]], "species": ["Sn", "Sn", "Sn", "Sn", "Sn", "Sn", "Sn", "Sn", "Sn", "Sn", "Sn", "Sn", "Sn", "Sn", "Sn", "Sn", "Sn", "Sn", "Sn", "Sn", "Sn", "In", "In", "In", "Sn", "In", "P", "P", "P", "P", "P", "P", "P", "P", "Al", "P", "P", "Al", "Al", "Al", "Al", "In", "In", "In", "In", "In", "P", "P", "P", "P", "P", "Al", "P", "Al", "P", "Al", "P", "Al", "P", "Al", "P", "In", "In", "In", "In", "In", "P", "P", "P", "P", "P", "Al", "P", "Al", "P", "Al", "P", "Al", "P", "Al", "P", "In", "In", "In", "In", "In", "P", "P", "P", "P", "P", "Al", "P", "Al", "P", "Al", "P", "Al", "P", "Al", "P", "In", "In", "In", "In", "In", "P", "P", "P", "P", "P", "Al", "P", "Al", "P", "Al", "P", "Al", "P", "Al", "P", "P", "P", "P", "P", "P", "In", "In", "In", "In", "In", "Al", "Al", "Al", "Al", "Al", "P", "P", "P", "P", "P", "P", "P", "P", "P", "P", "In", "In", "In", "Sn", "In", "Sn", "Sn", "Sn", "Sn", "Sn", "Sn", "Sn", "Sn", "Sn", "Sn", "Sn", "Sn", "Sn", "Sn", "Sn", "Sn", "Sn", "Sn", "Sn", "Sn", "Sn", "Sn", "Sn", "Sn", "Sn", "Sn", "Sn", "Sn", "Sn", "Sn", "Sn", "Sn", "Sn", "Sn", "Sn"], "cartesian_positions_angstrom": [[-5.291, -2.697, -17.666], [-1.54, -5.362, -17.921], [-4.47, 0.167, -18.639], [-1.267, -0.781, -17.91], [-6.79, 1.465, -17.438], [-7.906, -1.832, -16.784], [-6.074, -9.302, -17.692], [-6.369, 4.324, -17.93], [-9.421, -4.239, -17.595], [-6.223, -5.528, -17.544], [-3.792, -7.056, -16.519], [-2.892, -2.42, -16.181], [-8.019, -7.557, -16.168], [-10.704, -3.667, -14.966], [-5.75, 1.511, -14.697], [-7.841, -0.42, -14.276], [-2.11, -4.429, -14.355], [-3.654, -0.372, -14.307], [-7.69, -5.419, -14.056], [-0.978, 0.618, -13.902], [-4.693, -5.555, -13.872], [-6.051, 2.992, -12.294], [-5.911, -3.192, -12.21], [-10.023, -2.896, -12.27], [-5.912, -8.683, -12.068], [-1.947, -2.875, -12.027], [-7.904, -1.52, -11.976], [-8.104, 4.571, -12.067], [-4.032, -1.413, -11.987], [-7.889, -7.034, -11.973], [-4.039, -7.01, -11.833], [-6.048, 1.373, -10.204], [-10.006, -4.41, -10.152], [-1.964, -4.449, -10.028], [-7.974, -0.039, -10.067], [-6.001, -4.42, -9.964], [-2.038, 1.292, -9.972], [-4.077, 0.015, -10.076], [-8.018, 5.71, -10.002], [-7.988, -5.713, -9.983], [-4.007, -5.686, -9.889], [-9.986, -2.89, -8.077], [-6.038, 2.801, -8.075], [-2.003, -2.85, -8.038], [-6.01, -2.822, -8.007], [-6.034, -8.507, -7.986], [-8.01, -1.286, -8.034], [-4.01, -1.27, -8.052], [-8.018, 4.393, -8.023], [-8.059, -7.002, -8.001], [-3.977, -7.039, -7.966], [-8.024, -5.692, -6.018], [-6.018, 1.294, -6.018], [-8.024, 0.0, -6.018], [-10.03, -4.398, -6.018], [-4.012, -5.692, -6.018], [-2.006, 1.294, -6.018], [-4.012, 0.0, -6.018], [-6.018, -4.398, -6.018], [-12.035, -5.692, -6.018], [-2.006, -4.398, -6.018], [-6.018, 2.846, -4.012], [-10.03, -2.846, -4.012], [-6.018, -8.538, -4.012], [-6.018, -2.846, -4.012], [-2.006, -2.846, -4.012], [-8.024, -6.986, -4.012], [-8.024, -1.294, -4.012], [-4.012, -6.986, -4.012], [-4.012, -1.294, -4.012], [-8.024, 4.398, -4.012], [-8.024, -5.692, -2.006], [-6.018, 1.294, -2.006], [-8.024, 0.0, -2.006], [-10.03, -4.398, -2.006], [-4.012, -5.692, -2.006], [-2.006, 1.294, -2.006], [-4.012, 0.0, -2.006], [-6.018, -4.398, -2.006], [-12.035, -5.692, -2.006], [-2.006, -4.398, -2.006], [-6.018, 2.846, 0.0], [-10.03, -2.846, 0.0], [-6.018, -8.538, 0.0], [-6.018, -2.846, 0.0], [-2.006, -2.846, 0.0], [-8.024, -6.986, 0.0], [-8.024, -1.294, 0.0], [-4.012, -6.986, 0.0], [-4.012, -1.294, 0.0], [-8.024, 4.398, 0.0], [-8.024, -5.692, 2.006], [-6.018, 1.294, 2.006], [-8.024, 0.0, 2.006], [-10.03, -4.398, 2.006], [-4.012, -5.692, 2.006], [-2.006, 1.294, 2.006], [-4.012, 0.0, 2.006], [-6.018, -4.398, 2.006], [-12.035, -5.692, 2.006], [-2.006, -4.398, 2.006], [-6.018, 2.846, 4.012], [-10.03, -2.846, 4.012], [-6.018, -8.538, 4.012], [-6.018, -2.846, 4.012], [-2.006, -2.846, 4.012], [-8.024, -6.986, 4.012], [-8.024, -1.294, 4.012], [-4.012, -6.986, 4.012], [-4.012, -1.294, 4.012], [-8.024, 4.398, 4.012], [-8.024, -5.692, 6.018], [-6.018, 1.294, 6.018], [-8.024, 0.0, 6.018], [-10.03, -4.398, 6.018], [-4.012, -5.692, 6.018], [-2.006, 1.294, 6.018], [-4.012, 0.0, 6.018], [-6.018, -4.398, 6.018], [-12.035, -5.692, 6.018], [-2.006, -4.398, 6.018], [-8.045, -1.316, 8.01], [-4.003, -7.008, 7.998], [-4.003, -1.336, 7.983], [-8.058, -6.984, 8.015], [-8.012, 4.418, 8.043], [-6.027, 2.839, 8.026], [-6.035, -8.526, 8.031], [-6.039, -2.855, 8.027], [-1.977, -2.863, 8.057], [-10.042, -2.89, 8.074], [-4.037, -5.716, 9.984], [-3.99, -0.015, 9.94], [-7.959, -0.064, 10.02], [-8.131, -5.696, 10.017], [-8.012, 5.741, 10.035], [-6.079, -4.487, 9.968], [-5.992, 1.267, 10.019], [-2.008, 1.297, 10.055], [-1.974, -4.447, 10.08], [-10.058, -4.289, 10.22], [-3.98, -1.491, 11.792], [-8.181, -7.09, 11.942], [-7.828, -1.32, 12.051], [-4.109, -6.859, 12.035], [-8.104, 4.309, 11.942], [-6.064, -8.492, 12.048], [-5.964, -3.112, 12.092], [-6.142, 2.655, 12.183], [-2.01, -3.044, 12.254], [-10.046, -2.622, 12.316], [-7.098, 0.451, 13.868], [-4.814, -5.095, 13.978], [-7.696, -5.809, 14.115], [-4.296, -0.378, 14.07], [-8.118, 5.411, 14.267], [-2.23, 1.561, 14.535], [-1.721, -4.555, 14.869], [-9.964, -4.19, 14.671], [-4.789, -7.09, 16.299], [-5.198, -2.54, 15.889], [-8.71, 3.448, 16.247], [-8.578, -7.844, 16.024], [-7.149, -0.62, 16.85], [-10.17, -4.001, 17.552], [-6.616, 4.19, 18.113], [-3.086, -1.441, 17.542], [-7.165, -6.406, 18.181], [-10.004, -0.934, 17.407], [-4.726, -4.542, 18.141], [-2.948, 1.419, 17.374], [-4.739, -8.9, 19.002], [-7.512, -3.333, 18.687], [-5.791, 1.316, 18.588], [-0.626, 0.303, 21.031], [-9.737, -0.296, 20.228], [-6.04, 4.656, 21.204], [-7.276, -1.375, 21.442], [-3.396, 3.226, 20.573], [-4.03, -4.4, 21.054], [-4.801, 0.224, 21.154], [-6.209, -6.161, 22.368], [-2.755, -1.727, 20.36], [-10.964, -2.678, 21.507], [-8.227, 2.296, 20.262], [-8.333, -4.238, 21.417]]}, "structure_relaxed_in_r2scan": {"lattice_angstrom": [[-8.024, 5.692, 0.0], [-4.012, -11.384, 0.0], [-2.913, 2.355, 41.695]], "species": ["Sn", "Sn", "Sn", "Sn", "Sn", "Sn", "Sn", "Sn", "Sn", "Sn", "Sn", "Sn", "Sn", "Sn", "Sn", "Sn", "Sn", "Sn", "Sn", "Sn", "Sn", "In", "In", "In", "Sn", "In", "P", "P", "P", "P", "P", "P", "P", "P", "Al", "P", "P", "Al", "Al", "Al", "Al", "In", "In", "In", "In", "In", "P", "P", "P", "P", "P", "Al", "P", "Al", "P", "Al", "P", "Al", "P", "Al", "P", "In", "In", "In", "In", "In", "P", "P", "P", "P", "P", "Al", "P", "Al", "P", "Al", "P", "Al", "P", "Al", "P", "In", "In", "In", "In", "In", "P", "P", "P", "P", "P", "Al", "P", "Al", "P", "Al", "P", "Al", "P", "Al", "P", "In", "In", "In", "In", "In", "P", "P", "P", "P", "P", "Al", "P", "Al", "P", "Al", "P", "Al", "P", "Al", "P", "P", "P", "P", "P", "P", "In", "In", "In", "In", "In", "Al", "Al", "Al", "Al", "Al", "P", "P", "P", "P", "P", "P", "P", "P", "P", "P", "In", "In", "In", "Sn", "In", "Sn", "Sn", "Sn", "Sn", "Sn", "Sn", "Sn", "Sn", "Sn", "Sn", "Sn", "Sn", "Sn", "Sn", "Sn", "Sn", "Sn", "Sn", "Sn", "Sn", "Sn", "Sn", "Sn", "Sn", "Sn", "Sn", "Sn", "Sn", "Sn", "Sn", "Sn", "Sn", "Sn", "Sn", "Sn"], "cartesian_positions_angstrom": [[-5.318, -2.732, -17.615], [-1.602, -5.335, -17.95], [-4.502, 0.1, -18.656], [-1.313, -0.823, -17.864], [-6.821, 1.442, -17.442], [-7.926, -1.836, -16.823], [-6.043, -9.344, -17.609], [-6.431, 4.312, -17.934], [-9.382, -4.302, -17.626], [-6.188, -5.564, -17.547], [-3.773, -7.061, -16.498], [-2.954, -2.407, -16.118], [-8.051, -7.603, -16.211], [-10.631, -3.692, -14.956], [-5.749, 1.547, -14.715], [-7.848, -0.422, -14.296], [-2.107, -4.402, -14.333], [-3.659, -0.352, -14.266], [-7.703, -5.46, -14.091], [-0.952, 0.612, -13.913], [-4.722, -5.497, -13.888], [-6.04, 2.976, -12.278], [-5.897, -3.172, -12.224], [-10.039, -2.874, -12.254], [-5.904, -8.679, -12.076], [-1.941, -2.855, -12.0], [-7.91, -1.518, -11.98], [-8.08, 4.564, -12.081], [-4.023, -1.401, -11.959], [-7.886, -7.051, -11.992], [-4.039, -6.985, -11.863], [-6.043, 1.372, -10.195], [-10.008, -4.407, -10.152], [-1.966, -4.444, -10.02], [-7.976, -0.037, -10.068], [-6.003, -4.41, -9.979], [-2.021, 1.297, -9.97], [-4.062, 0.024, -10.059], [-8.012, 5.7, -10.009], [-7.984, -5.715, -10.0], [-4.012, -5.683, -9.903], [-9.986, -2.89, -8.084], [-6.036, 2.806, -8.076], [-2.001, -2.85, -8.039], [-6.011, -2.825, -8.017], [-6.029, -8.505, -7.99], [-8.012, -1.287, -8.031], [-4.009, -1.273, -8.041], [-8.019, 4.394, -8.019], [-8.055, -7.0, -8.005], [-3.978, -7.033, -7.969], [-8.024, -5.692, -6.018], [-6.018, 1.294, -6.018], [-8.024, 0.0, -6.018], [-10.03, -4.398, -6.018], [-4.012, -5.692, -6.018], [-2.006, 1.294, -6.018], [-4.012, 0.0, -6.018], [-6.018, -4.398, -6.018], [-12.035, -5.692, -6.018], [-2.006, -4.398, -6.018], [-6.018, 2.846, -4.012], [-10.03, -2.846, -4.012], [-6.018, -8.538, -4.012], [-6.018, -2.846, -4.012], [-2.006, -2.846, -4.012], [-8.024, -6.986, -4.012], [-8.024, -1.294, -4.012], [-4.012, -6.986, -4.012], [-4.012, -1.294, -4.012], [-8.024, 4.398, -4.012], [-8.024, -5.692, -2.006], [-6.018, 1.294, -2.006], [-8.024, 0.0, -2.006], [-10.03, -4.398, -2.006], [-4.012, -5.692, -2.006], [-2.006, 1.294, -2.006], [-4.012, 0.0, -2.006], [-6.018, -4.398, -2.006], [-12.035, -5.692, -2.006], [-2.006, -4.398, -2.006], [-6.018, 2.846, 0.0], [-10.03, -2.846, 0.0], [-6.018, -8.538, 0.0], [-6.018, -2.846, 0.0], [-2.006, -2.846, 0.0], [-8.024, -6.986, 0.0], [-8.024, -1.294, 0.0], [-4.012, -6.986, 0.0], [-4.012, -1.294, 0.0], [-8.024, 4.398, 0.0], [-8.024, -5.692, 2.006], [-6.018, 1.294, 2.006], [-8.024, 0.0, 2.006], [-10.03, -4.398, 2.006], [-4.012, -5.692, 2.006], [-2.006, 1.294, 2.006], [-4.012, 0.0, 2.006], [-6.018, -4.398, 2.006], [-12.035, -5.692, 2.006], [-2.006, -4.398, 2.006], [-6.018, 2.846, 4.012], [-10.03, -2.846, 4.012], [-6.018, -8.538, 4.012], [-6.018, -2.846, 4.012], [-2.006, -2.846, 4.012], [-8.024, -6.986, 4.012], [-8.024, -1.294, 4.012], [-4.012, -6.986, 4.012], [-4.012, -1.294, 4.012], [-8.024, 4.398, 4.012], [-8.024, -5.692, 6.018], [-6.018, 1.294, 6.018], [-8.024, 0.0, 6.018], [-10.03, -4.398, 6.018], [-4.012, -5.692, 6.018], [-2.006, 1.294, 6.018], [-4.012, 0.0, 6.018], [-6.018, -4.398, 6.018], [-12.035, -5.692, 6.018], [-2.006, -4.398, 6.018], [-8.042, -1.318, 8.009], [-4.003, -7.011, 7.994], [-4.005, -1.339, 7.98], [-8.057, -6.984, 8.016], [-8.014, 4.416, 8.041], [-6.028, 2.839, 8.03], [-6.034, -8.526, 8.033], [-6.038, -2.855, 8.026], [-1.976, -2.865, 8.058], [-10.039, -2.891, 8.08], [-4.033, -5.732, 9.99], [-3.99, -0.013, 9.938], [-7.958, -0.074, 10.029], [-8.129, -5.696, 10.026], [-8.011, 5.745, 10.036], [-6.072, -4.493, 9.96], [-5.994, 1.267, 10.023], [-2.009, 1.296, 10.045], [-1.974, -4.454, 10.067], [-10.054, -4.282, 10.224], [-3.968, -1.485, 11.793], [-8.175, -7.086, 11.959], [-7.829, -1.322, 12.072], [-4.117, -6.88, 12.043], [-8.1, 4.324, 11.954], [-6.077, -8.501, 12.028], [-5.952, -3.083, 12.046], [-6.147, 2.672, 12.166], [-1.989, -3.036, 12.218], [-10.044, -2.624, 12.324], [-7.057, 0.459, 13.87], [-4.828, -5.06, 13.918], [-7.685, -5.844, 14.157], [-4.274, -0.42, 14.086], [-8.112, 5.367, 14.31], [-2.233, 1.553, 14.524], [-1.772, -4.604, 14.759], [-9.967, -4.208, 14.67], [-4.752, -7.062, 16.226], [-5.189, -2.562, 15.908], [-8.747, 3.352, 16.232], [-8.618, -7.871, 16.029], [-7.184, -0.613, 16.789], [-10.22, -3.985, 17.532], [-6.741, 4.117, 18.192], [-3.079, -1.459, 17.576], [-7.101, -6.447, 18.142], [-10.017, -0.966, 17.456], [-4.671, -4.572, 18.13], [-2.914, 1.4, 17.36], [-4.765, -8.886, 19.046], [-7.552, -3.428, 18.614], [-5.755, 1.307, 18.506], [-0.638, 0.308, 21.048], [-9.658, -0.269, 20.238], [-6.004, 4.727, 21.257], [-7.247, -1.339, 21.533], [-3.41, 3.235, 20.61], [-4.02, -4.447, 21.109], [-4.814, 0.37, 21.185], [-6.256, -6.136, 22.466], [-2.832, -1.671, 20.431], [-10.883, -2.704, 21.466], [-8.306, 2.371, 20.258], [-8.242, -4.206, 21.39]]}}, {"contact_face": "(100)", "contact_strains_percent": [0.8, -3.3], "area_angstrom2": 91.3, "formula": "Al24In28P53Sn45", "electron_barrier_eV": 1.11, "hole_barrier_eV": 1.13, "interface_energy_J_per_m2": 0.58, "k_mesh": [6, 2, 1], "largest_force_eV_per_angstrom": 0.073, "relaxation_settled": true, "thickest_mixed_layer_angstrom": 0.1, "contact_atoms": 45, "contact_atoms_over_3.6_angstrom_from_the_semiconductors": 29, "structure_from_the_learned_potential": {"lattice_angstrom": [[0.0, 5.692, 0.0], [-16.047, 0.0, 0.0], [-7.23, 2.917, 40.783]], "species": ["Sn", "Sn", "Sn", "Sn", "Sn", "Sn", "Sn", "Sn", "In", "In", "P", "P", "In", "P", "In", "P", "P", "P", "Al", "P", "Al", "Al", "P", "Al", "In", "In", "In", "In", "P", "P", "P", "P", "Al", "P", "Al", "P", "Al", "P", "Al", "P", "In", "In", "In", "In", "P", "P", "P", "P", "Al", "P", "Al", "P", "Al", "P", "Al", "P", "In", "In", "In", "In", "P", "P", "P", "P", "Al", "P", "Al", "P", "Al", "P", "Al", "P", "In", "In", "In", "In", "P", "P", "P", "P", "Al", "P", "Al", "P", "Al", "P", "Al", "P", "P", "P", "P", "P", "In", "In", "In", "In", "Al", "Al", "Al", "Al", "P", "P", "P", "P", "P", "P", "P", "P", "In", "In", "In", "In", "Sn", "Sn", "Sn", "P", "Sn", "Sn", "Sn", "Sn", "Sn", "Sn", "Sn", "Sn", "Sn", "Sn", "Sn", "Sn", "Sn", "Sn", "Sn", "Sn", "Sn", "Sn", "Sn", "Sn", "Sn", "Sn", "Sn", "Sn", "Sn", "Sn", "Sn", "Sn", "Sn", "Sn", "Sn", "Sn", "Sn", "Sn"], "cartesian_positions_angstrom": [[-5.979, 1.508, -14.607], [-3.724, 5.405, -14.661], [-1.334, 1.518, -14.655], [-10.628, 1.485, -14.39], [-13.964, 1.816, -14.527], [-8.262, 5.547, -14.225], [-15.61, 4.869, -14.508], [-12.458, 4.881, -14.414], [-5.976, 2.914, -12.183], [-1.94, 2.85, -12.16], [-3.941, 4.441, -12.155], [-8.062, 4.355, -11.966], [-10.103, 2.858, -11.999], [-15.988, 4.398, -11.94], [-14.044, 2.802, -11.857], [-12.088, 4.398, -11.872], [-5.994, 1.313, -10.144], [-2.014, 1.314, -10.098], [-3.995, 5.689, -10.112], [-10.013, 1.287, -10.006], [-8.002, 5.716, -10.021], [-0.024, 5.705, -9.991], [-14.049, 1.245, -9.912], [-12.027, 5.717, -9.942], [-5.992, 2.816, -8.068], [-2.038, 2.83, -8.048], [-9.993, 2.855, -8.01], [-14.057, 2.88, -7.98], [-4.019, 4.418, -8.063], [-7.984, 4.4, -8.028], [-0.035, 4.39, -8.006], [-12.017, 4.377, -7.988], [-12.035, 0.0, -6.018], [-14.041, 1.294, -6.018], [-8.024, 0.0, -6.018], [-10.03, 1.294, -6.018], [-4.012, 0.0, -6.018], [-6.018, 1.294, -6.018], [-16.047, 0.0, -6.018], [-2.006, 1.294, -6.018], [-14.041, 2.846, -4.012], [-10.03, 2.846, -4.012], [-6.018, 2.846, -4.012], [-2.006, 2.846, -4.012], [-12.035, 4.398, -4.012], [-8.024, 4.398, -4.012], [-4.012, 4.398, -4.012], [-16.047, 4.398, -4.012], [-12.035, 0.0, -2.006], [-14.041, 1.294, -2.006], [-8.024, 0.0, -2.006], [-10.03, 1.294, -2.006], [-4.012, 0.0, -2.006], [-6.018, 1.294, -2.006], [-16.047, 0.0, -2.006], [-2.006, 1.294, -2.006], [-14.041, 2.846, 0.0], [-10.03, 2.846, 0.0], [-6.018, 2.846, 0.0], [-2.006, 2.846, 0.0], [-12.035, 4.398, 0.0], [-8.024, 4.398, 0.0], [-4.012, 4.398, 0.0], [-16.047, 4.398, 0.0], [-12.035, 0.0, 2.006], [-14.041, 1.294, 2.006], [-8.024, 0.0, 2.006], [-10.03, 1.294, 2.006], [-4.012, 0.0, 2.006], [-6.018, 1.294, 2.006], [-16.047, 0.0, 2.006], [-2.006, 1.294, 2.006], [-14.041, 2.846, 4.012], [-10.03, 2.846, 4.012], [-6.018, 2.846, 4.012], [-2.006, 2.846, 4.012], [-12.035, 4.398, 4.012], [-8.024, 4.398, 4.012], [-4.012, 4.398, 4.012], [-16.047, 4.398, 4.012], [-12.035, 0.0, 6.018], [-14.041, 1.294, 6.018], [-8.024, 0.0, 6.018], [-10.03, 1.294, 6.018], [-4.012, 0.0, 6.018], [-6.018, 1.294, 6.018], [-16.047, 0.0, 6.018], [-2.006, 1.294, 6.018], [-12.033, 4.39, 8.006], [-8.026, 4.38, 8.012], [-0.018, 4.395, 8.016], [-4.009, 4.386, 8.02], [-14.055, 2.858, 8.021], [-10.036, 2.83, 8.034], [-2.008, 2.823, 8.042], [-6.015, 2.838, 8.031], [-12.053, 5.706, 9.985], [-8.03, 5.685, 9.995], [-0.012, 5.687, 10.022], [-4.013, 5.672, 10.021], [-14.059, 1.281, 10.016], [-10.03, 1.284, 10.061], [-2.02, 1.282, 10.074], [-6.019, 1.261, 10.043], [-12.098, 4.395, 11.928], [-16.015, 4.433, 12.012], [-7.998, 4.329, 11.95], [-4.027, 4.32, 11.99], [-10.084, 2.881, 12.068], [-1.939, 2.851, 12.099], [-14.076, 2.796, 12.045], [-6.015, 2.764, 12.089], [-8.105, 5.558, 14.194], [-3.999, 5.5, 14.281], [-12.455, 5.202, 14.39], [-6.035, 1.374, 14.242], [-15.821, 4.95, 14.638], [-1.692, 1.5, 14.572], [-10.379, 1.549, 14.5], [-14.302, 1.919, 14.816], [-2.654, 1.986, 17.27], [-5.951, 1.829, 16.936], [-9.108, 1.842, 17.12], [-12.493, 1.801, 17.333], [-15.638, 1.931, 17.778], [-4.763, 4.605, 17.033], [-7.955, 4.605, 16.985], [-11.306, 4.582, 17.16], [-14.476, 4.755, 17.648], [-1.571, 4.791, 17.613], [-4.408, 4.734, 20.123], [-7.64, 4.713, 20.042], [-10.808, 4.669, 20.106], [-14.005, 4.67, 20.585], [-1.171, 4.71, 20.55], [-6.47, 1.87, 20.156], [-9.716, 1.821, 20.053], [-12.877, 1.83, 20.419], [-16.084, 1.871, 20.766], [-3.254, 1.886, 20.375], [-6.046, 1.923, 23.059], [-9.198, 1.896, 22.963], [-12.322, 1.725, 23.499], [-15.575, 1.744, 23.757], [-2.802, 1.906, 23.366], [-8.133, 4.777, 23.262], [-11.222, 4.635, 23.008], [-14.479, 4.665, 23.547], [-1.694, 4.8, 23.55], [-4.943, 4.802, 23.328]]}, "structure_relaxed_in_r2scan": {"lattice_angstrom": [[0.0, 5.692, 0.0], [-16.047, 0.0, 0.0], [-7.132, 2.921, 40.663]], "species": ["Sn", "Sn", "Sn", "Sn", "Sn", "Sn", "Sn", "Sn", "In", "In", "P", "P", "In", "P", "In", "P", "P", "P", "Al", "P", "Al", "Al", "P", "Al", "In", "In", "In", "In", "P", "P", "P", "P", "Al", "P", "Al", "P", "Al", "P", "Al", "P", "In", "In", "In", "In", "P", "P", "P", "P", "Al", "P", "Al", "P", "Al", "P", "Al", "P", "In", "In", "In", "In", "P", "P", "P", "P", "Al", "P", "Al", "P", "Al", "P", "Al", "P", "In", "In", "In", "In", "P", "P", "P", "P", "Al", "P", "Al", "P", "Al", "P", "Al", "P", "P", "P", "P", "P", "In", "In", "In", "In", "Al", "Al", "Al", "Al", "P", "P", "P", "P", "P", "P", "P", "P", "In", "In", "In", "In", "Sn", "Sn", "Sn", "P", "Sn", "Sn", "Sn", "Sn", "Sn", "Sn", "Sn", "Sn", "Sn", "Sn", "Sn", "Sn", "Sn", "Sn", "Sn", "Sn", "Sn", "Sn", "Sn", "Sn", "Sn", "Sn", "Sn", "Sn", "Sn", "Sn", "Sn", "Sn", "Sn", "Sn", "Sn", "Sn", "Sn", "Sn"], "cartesian_positions_angstrom": [[-6.091, 1.515, -14.631], [-3.815, 5.406, -14.703], [-1.406, 1.486, -14.684], [-10.658, 1.541, -14.399], [-13.846, 1.852, -14.488], [-8.343, 5.48, -14.262], [-15.504, 4.973, -14.485], [-12.419, 4.851, -14.422], [-5.99, 2.896, -12.175], [-1.936, 2.837, -12.186], [-3.949, 4.416, -12.176], [-8.081, 4.337, -11.977], [-10.106, 2.83, -11.969], [-15.979, 4.389, -11.97], [-14.038, 2.792, -11.826], [-12.083, 4.392, -11.88], [-5.994, 1.307, -10.144], [-2.005, 1.316, -10.117], [-3.989, 5.682, -10.127], [-10.019, 1.277, -9.987], [-8.004, 5.706, -10.029], [-0.024, 5.692, -9.998], [-14.053, 1.236, -9.9], [-12.028, 5.711, -9.937], [-5.988, 2.816, -8.074], [-2.036, 2.823, -8.059], [-9.995, 2.858, -8.009], [-14.06, 2.88, -7.982], [-4.012, 4.417, -8.069], [-7.986, 4.397, -8.028], [-0.037, 4.387, -8.008], [-12.021, 4.372, -7.984], [-12.035, 0.0, -6.018], [-14.041, 1.294, -6.018], [-8.024, 0.0, -6.018], [-10.03, 1.294, -6.018], [-4.012, 0.0, -6.018], [-6.018, 1.294, -6.018], [-16.047, 0.0, -6.018], [-2.006, 1.294, -6.018], [-14.041, 2.846, -4.012], [-10.03, 2.846, -4.012], [-6.018, 2.846, -4.012], [-2.006, 2.846, -4.012], [-12.035, 4.398, -4.012], [-8.024, 4.398, -4.012], [-4.012, 4.398, -4.012], [-16.047, 4.398, -4.012], [-12.035, 0.0, -2.006], [-14.041, 1.294, -2.006], [-8.024, 0.0, -2.006], [-10.03, 1.294, -2.006], [-4.012, 0.0, -2.006], [-6.018, 1.294, -2.006], [-16.047, 0.0, -2.006], [-2.006, 1.294, -2.006], [-14.041, 2.846, 0.0], [-10.03, 2.846, 0.0], [-6.018, 2.846, 0.0], [-2.006, 2.846, 0.0], [-12.035, 4.398, 0.0], [-8.024, 4.398, 0.0], [-4.012, 4.398, 0.0], [-16.047, 4.398, 0.0], [-12.035, 0.0, 2.006], [-14.041, 1.294, 2.006], [-8.024, 0.0, 2.006], [-10.03, 1.294, 2.006], [-4.012, 0.0, 2.006], [-6.018, 1.294, 2.006], [-16.047, 0.0, 2.006], [-2.006, 1.294, 2.006], [-14.041, 2.846, 4.012], [-10.03, 2.846, 4.012], [-6.018, 2.846, 4.012], [-2.006, 2.846, 4.012], [-12.035, 4.398, 4.012], [-8.024, 4.398, 4.012], [-4.012, 4.398, 4.012], [-16.047, 4.398, 4.012], [-12.035, 0.0, 6.018], [-14.041, 1.294, 6.018], [-8.024, 0.0, 6.018], [-10.03, 1.294, 6.018], [-4.012, 0.0, 6.018], [-6.018, 1.294, 6.018], [-16.047, 0.0, 6.018], [-2.006, 1.294, 6.018], [-12.042, 4.394, 8.013], [-8.031, 4.383, 8.013], [-0.017, 4.399, 8.03], [-4.008, 4.389, 8.025], [-14.058, 2.851, 8.036], [-10.041, 2.835, 8.038], [-2.006, 2.824, 8.05], [-6.014, 2.842, 8.04], [-12.067, 5.711, 10.0], [-8.032, 5.693, 10.0], [-0.008, 5.686, 10.049], [-4.02, 5.671, 10.037], [-14.067, 1.3, 10.046], [-10.04, 1.288, 10.062], [-2.02, 1.281, 10.079], [-6.023, 1.266, 10.044], [-12.101, 4.393, 11.953], [-16.037, 4.44, 12.066], [-7.995, 4.335, 11.952], [-4.045, 4.308, 12.004], [-10.075, 2.898, 12.035], [-1.954, 2.852, 12.081], [-14.088, 2.802, 12.096], [-6.027, 2.752, 12.091], [-8.096, 5.55, 14.204], [-4.055, 5.474, 14.31], [-12.271, 5.229, 14.426], [-6.048, 1.387, 14.265], [-15.995, 4.938, 14.716], [-1.807, 1.526, 14.563], [-10.296, 1.622, 14.496], [-14.258, 1.771, 14.818], [-2.735, 1.967, 17.256], [-6.097, 1.847, 16.907], [-9.187, 1.81, 17.146], [-12.503, 1.781, 17.302], [-15.744, 1.888, 17.623], [-4.733, 4.634, 17.122], [-7.948, 4.605, 17.002], [-11.246, 4.598, 17.186], [-14.469, 4.748, 17.525], [-1.53, 4.796, 17.526], [-4.564, 4.717, 20.208], [-7.701, 4.679, 20.025], [-10.94, 4.667, 20.134], [-14.077, 4.676, 20.466], [-1.188, 4.679, 20.457], [-6.375, 1.861, 20.095], [-9.631, 1.813, 20.096], [-12.752, 1.851, 20.317], [-15.883, 1.86, 20.593], [-3.24, 1.858, 20.293], [-6.128, 1.904, 23.042], [-9.256, 1.899, 23.069], [-12.413, 1.753, 23.345], [-15.655, 1.731, 23.598], [-2.784, 1.916, 23.241], [-7.94, 4.79, 23.147], [-10.997, 4.699, 23.055], [-14.415, 4.669, 23.408], [-1.545, 4.791, 23.428], [-4.787, 4.806, 23.278]]}}, {"contact_face": "(110)", "contact_strains_percent": [2.1, -3.6], "area_angstrom2": 91.3, "formula": "Al24In26P52Sn53", "electron_barrier_eV": 1.08, "hole_barrier_eV": 1.16, "interface_energy_J_per_m2": 0.54, "rough_electron_barriers_at_the_semiconductors_upper_and_lower_faces_from_the_field_in_its_middle_eV": [1.16, 0.99], "k_mesh": [4, 2, 1], "largest_force_eV_per_angstrom": 0.081, "relaxation_settled": true, "thickest_mixed_layer_angstrom": 0.2, "contact_atoms": 53, "contact_atoms_over_3.6_angstrom_from_the_semiconductors": 39, "structure_from_the_learned_potential": {"lattice_angstrom": [[-8.024, 0.0, 0.0], [-4.012, -11.384, 0.0], [1.4, -2.81, 42.577]], "species": ["Sn", "Sn", "Sn", "Sn", "Sn", "Sn", "Sn", "Sn", "Sn", "Sn", "Sn", "Sn", "Sn", "Sn", "In", "In", "P", "P", "P", "In", "P", "P", "P", "P", "Al", "P", "Al", "Al", "Al", "In", "In", "In", "In", "P", "P", "P", "P", "Al", "P", "Al", "P", "Al", "P", "Al", "P", "In", "In", "In", "In", "P", "P", "P", "P", "Al", "P", "Al", "P", "Al", "P", "Al", "P", "In", "In", "In", "In", "P", "P", "P", "P", "Al", "P", "Al", "P", "Al", "P", "Al", "P", "In", "In", "In", "In", "P", "P", "P", "P", "Al", "P", "Al", "P", "Al", "P", "Al", "P", "P", "P", "P", "P", "In", "In", "In", "In", "Al", "Al", "Al", "Al", "P", "P", "P", "P", "P", "P", "P", "P", "In", "Sn", "In", "In", "Sn", "Sn", "Sn", "Sn", "Sn", "Sn", "Sn", "Sn", "Sn", "Sn", "Sn", "Sn", "Sn", "Sn", "Sn", "Sn", "Sn", "Sn", "Sn", "Sn", "Sn", "Sn", "Sn", "Sn", "Sn", "Sn", "Sn", "Sn", "Sn", "Sn", "Sn", "Sn", "Sn", "Sn", "Sn", "Sn", "Sn", "Sn"], "cartesian_positions_angstrom": [[-8.377, -8.955, -16.724], [-8.589, -6.037, -16.642], [-8.487, 0.475, -16.322], [-8.569, -2.505, -16.736], [-4.434, -7.731, -16.681], [-4.395, -4.254, -16.952], [-4.355, -1.35, -16.879], [-2.031, -4.186, -14.757], [-4.415, -5.965, -14.305], [-6.47, -9.654, -14.649], [-4.356, -0.318, -14.188], [-7.298, -5.316, -13.91], [-11.02, -10.78, -13.826], [-6.106, -3.078, -12.21], [-1.87, -2.849, -12.232], [-10.119, -8.584, -12.169], [-8.068, -6.982, -12.011], [-7.865, -1.205, -12.034], [-4.063, -7.007, -11.93], [-6.069, -8.562, -12.06], [-4.048, -1.526, -11.934], [-1.983, -4.358, -10.116], [-6.055, -4.39, -10.013], [-9.984, -10.059, -10.044], [-4.009, -5.644, -10.014], [-6.016, -10.172, -10.088], [-8.058, -5.718, -9.998], [-7.958, 0.008, -9.996], [-4.035, -0.054, -10.017], [-6.026, -2.832, -8.004], [-1.998, -2.864, -8.048], [-6.008, -8.572, -8.062], [-10.019, -8.531, -8.017], [-4.01, -6.98, -8.036], [-8.006, -7.001, -8.008], [-8.027, -1.295, -8.015], [-4.006, -1.314, -8.009], [-8.024, -5.692, -6.018], [-10.03, -10.09, -6.018], [-4.012, -5.692, -6.018], [-6.018, -10.09, -6.018], [-4.012, 0.0, -6.018], [-6.018, -4.398, -6.018], [-8.024, 0.0, -6.018], [-2.006, -4.398, -6.018], [-10.03, -8.538, -4.012], [-6.018, -8.538, -4.012], [-6.018, -2.846, -4.012], [-2.006, -2.846, -4.012], [-8.024, -6.986, -4.012], [-4.012, -6.986, -4.012], [-4.012, -1.294, -4.012], [-8.024, -1.294, -4.012], [-8.024, -5.692, -2.006], [-10.03, -10.09, -2.006], [-4.012, -5.692, -2.006], [-6.018, -10.09, -2.006], [-4.012, 0.0, -2.006], [-6.018, -4.398, -2.006], [-8.024, 0.0, -2.006], [-2.006, -4.398, -2.006], [-10.03, -8.538, 0.0], [-6.018, -8.538, 0.0], [-6.018, -2.846, 0.0], [-2.006, -2.846, 0.0], [-8.024, -6.986, 0.0], [-4.012, -6.986, 0.0], [-4.012, -1.294, 0.0], [-8.024, -1.294, 0.0], [-8.024, -5.692, 2.006], [-10.03, -10.09, 2.006], [-4.012, -5.692, 2.006], [-6.018, -10.09, 2.006], [-4.012, 0.0, 2.006], [-6.018, -4.398, 2.006], [-8.024, 0.0, 2.006], [-2.006, -4.398, 2.006], [-10.03, -8.538, 4.012], [-6.018, -8.538, 4.012], [-6.018, -2.846, 4.012], [-2.006, -2.846, 4.012], [-8.024, -6.986, 4.012], [-4.012, -6.986, 4.012], [-4.012, -1.294, 4.012], [-8.024, -1.294, 4.012], [-8.024, -5.692, 6.018], [-10.03, -10.09, 6.018], [-4.012, -5.692, 6.018], [-6.018, -10.09, 6.018], [-4.012, 0.0, 6.018], [-6.018, -4.398, 6.018], [-8.024, 0.0, 6.018], [-2.006, -4.398, 6.018], [-4.009, -7.019, 7.98], [-8.055, -7.018, 7.99], [-3.997, -1.293, 8.012], [-8.024, -1.292, 8.029], [-6.008, -2.839, 8.028], [-6.031, -8.543, 8.036], [-1.999, -2.874, 8.085], [-10.052, -8.585, 8.069], [-3.96, -5.74, 9.961], [-8.018, -5.701, 9.951], [-4.088, 0.002, 10.003], [-8.023, -0.038, 10.059], [-5.985, -4.466, 9.983], [-6.034, -10.108, 10.067], [-1.998, -4.4, 10.149], [-10.07, -10.054, 10.148], [-3.918, -7.06, 11.946], [-7.905, -7.013, 11.925], [-4.176, -1.32, 11.94], [-8.127, -1.433, 11.98], [-6.111, -3.031, 12.088], [-5.936, -8.606, 12.142], [-2.202, -2.927, 12.354], [-9.899, -8.644, 12.388], [-4.139, -5.146, 13.741], [-7.421, -5.241, 13.783], [-4.684, 0.297, 13.9], [-7.785, -0.395, 14.368], [-6.058, -9.887, 14.725], [-10.175, -8.573, 15.619], [-1.941, -2.423, 15.494], [-5.894, -6.988, 15.675], [-5.128, -2.155, 15.642], [-1.784, -5.516, 15.56], [-7.627, -2.268, 17.456], [-3.708, -0.507, 17.698], [-3.619, -10.496, 17.596], [-7.682, -5.416, 17.712], [-3.662, -4.021, 17.688], [-7.8, -8.858, 17.409], [-3.787, -7.067, 17.738], [-1.58, -3.926, 19.763], [-5.468, -2.285, 19.693], [-1.487, -0.781, 19.65], [-9.428, -7.235, 19.591], [-5.633, -5.537, 19.84], [-9.648, -10.411, 19.756], [-5.531, -8.948, 19.506], [-7.405, -3.756, 21.795], [-3.348, -2.213, 21.791], [-7.356, -0.625, 21.796], [-7.312, -7.289, 21.713], [-3.327, -5.507, 21.74], [-7.403, -10.434, 21.745], [-3.421, -8.646, 21.736], [-1.039, -5.678, 23.669], [-5.138, -4.03, 23.765], [-1.289, -2.347, 23.955], [-9.323, -8.912, 23.869], [-5.45, -7.299, 24.057], [-5.29, -0.911, 24.097], [-5.135, -10.477, 23.834]]}, "structure_relaxed_in_r2scan": {"lattice_angstrom": [[-8.024, 0.0, 0.0], [-4.012, -11.384, 0.0], [1.44, -2.817, 42.589]], "species": ["Sn", "Sn", "Sn", "Sn", "Sn", "Sn", "Sn", "Sn", "Sn", "Sn", "Sn", "Sn", "Sn", "Sn", "In", "In", "P", "P", "P", "In", "P", "P", "P", "P", "Al", "P", "Al", "Al", "Al", "In", "In", "In", "In", "P", "P", "P", "P", "Al", "P", "Al", "P", "Al", "P", "Al", "P", "In", "In", "In", "In", "P", "P", "P", "P", "Al", "P", "Al", "P", "Al", "P", "Al", "P", "In", "In", "In", "In", "P", "P", "P", "P", "Al", "P", "Al", "P", "Al", "P", "Al", "P", "In", "In", "In", "In", "P", "P", "P", "P", "Al", "P", "Al", "P", "Al", "P", "Al", "P", "P", "P", "P", "P", "In", "In", "In", "In", "Al", "Al", "Al", "Al", "P", "P", "P", "P", "P", "P", "P", "P", "In", "Sn", "In", "In", "Sn", "Sn", "Sn", "Sn", "Sn", "Sn", "Sn", "Sn", "Sn", "Sn", "Sn", "Sn", "Sn", "Sn", "Sn", "Sn", "Sn", "Sn", "Sn", "Sn", "Sn", "Sn", "Sn", "Sn", "Sn", "Sn", "Sn", "Sn", "Sn", "Sn", "Sn", "Sn", "Sn", "Sn", "Sn", "Sn", "Sn", "Sn"], "cartesian_positions_angstrom": [[-8.428, -8.95, -16.672], [-8.616, -6.052, -16.672], [-8.478, 0.452, -16.399], [-8.539, -2.509, -16.714], [-4.386, -7.684, -16.643], [-4.437, -4.31, -16.931], [-4.256, -1.396, -16.871], [-2.012, -4.164, -14.738], [-4.364, -5.966, -14.243], [-6.431, -9.64, -14.666], [-4.337, -0.301, -14.183], [-7.282, -5.316, -13.944], [-11.038, -10.78, -13.853], [-6.111, -3.084, -12.2], [-1.902, -2.821, -12.222], [-10.11, -8.602, -12.182], [-8.07, -6.993, -12.034], [-7.886, -1.217, -12.062], [-4.063, -7.044, -11.898], [-6.078, -8.567, -12.054], [-4.071, -1.522, -11.934], [-1.984, -4.356, -10.128], [-6.059, -4.398, -10.004], [-9.993, -10.062, -10.052], [-4.008, -5.648, -10.004], [-6.02, -10.174, -10.088], [-8.06, -5.733, -10.016], [-7.963, -0.009, -10.013], [-4.043, -0.052, -10.011], [-6.029, -2.834, -8.008], [-1.998, -2.868, -8.06], [-6.013, -8.576, -8.074], [-10.024, -8.536, -8.028], [-4.014, -6.987, -8.024], [-8.012, -7.005, -8.01], [-8.03, -1.296, -8.014], [-4.007, -1.319, -8.004], [-8.024, -5.692, -6.018], [-10.03, -10.09, -6.018], [-4.012, -5.692, -6.018], [-6.018, -10.09, -6.018], [-4.012, 0.0, -6.018], [-6.018, -4.398, -6.018], [-8.024, 0.0, -6.018], [-2.006, -4.398, -6.018], [-10.03, -8.538, -4.012], [-6.018, -8.538, -4.012], [-6.018, -2.846, -4.012], [-2.006, -2.846, -4.012], [-8.024, -6.986, -4.012], [-4.012, -6.986, -4.012], [-4.012, -1.294, -4.012], [-8.024, -1.294, -4.012], [-8.024, -5.692, -2.006], [-10.03, -10.09, -2.006], [-4.012, -5.692, -2.006], [-6.018, -10.09, -2.006], [-4.012, 0.0, -2.006], [-6.018, -4.398, -2.006], [-8.024, 0.0, -2.006], [-2.006, -4.398, -2.006], [-10.03, -8.538, 0.0], [-6.018, -8.538, 0.0], [-6.018, -2.846, 0.0], [-2.006, -2.846, 0.0], [-8.024, -6.986, 0.0], [-4.012, -6.986, 0.0], [-4.012, -1.294, 0.0], [-8.024, -1.294, 0.0], [-8.024, -5.692, 2.006], [-10.03, -10.09, 2.006], [-4.012, -5.692, 2.006], [-6.018, -10.09, 2.006], [-4.012, 0.0, 2.006], [-6.018, -4.398, 2.006], [-8.024, 0.0, 2.006], [-2.006, -4.398, 2.006], [-10.03, -8.538, 4.012], [-6.018, -8.538, 4.012], [-6.018, -2.846, 4.012], [-2.006, -2.846, 4.012], [-8.024, -6.986, 4.012], [-4.012, -6.986, 4.012], [-4.012, -1.294, 4.012], [-8.024, -1.294, 4.012], [-8.024, -5.692, 6.018], [-10.03, -10.09, 6.018], [-4.012, -5.692, 6.018], [-6.018, -10.09, 6.018], [-4.012, 0.0, 6.018], [-6.018, -4.398, 6.018], [-8.024, 0.0, 6.018], [-2.006, -4.398, 6.018], [-4.006, -7.025, 7.977], [-8.047, -7.025, 7.983], [-3.997, -1.3, 8.009], [-8.024, -1.299, 8.027], [-6.009, -2.844, 8.037], [-6.025, -8.549, 8.041], [-1.998, -2.877, 8.091], [-10.045, -8.584, 8.067], [-3.955, -5.747, 9.963], [-8.022, -5.709, 9.949], [-4.08, -0.013, 10.008], [-8.017, -0.043, 10.061], [-5.984, -4.471, 9.988], [-6.031, -10.111, 10.068], [-1.997, -4.394, 10.147], [-10.061, -10.061, 10.137], [-3.914, -7.064, 11.953], [-7.933, -7.032, 11.92], [-4.164, -1.334, 11.953], [-8.117, -1.446, 11.983], [-6.106, -3.049, 12.098], [-5.943, -8.604, 12.142], [-2.188, -2.944, 12.368], [-9.911, -8.665, 12.368], [-4.113, -5.126, 13.734], [-7.492, -5.245, 13.752], [-4.677, 0.316, 13.893], [-7.788, -0.423, 14.375], [-6.043, -9.866, 14.753], [-10.239, -8.544, 15.622], [-1.978, -2.368, 15.528], [-5.894, -6.93, 15.635], [-5.19, -2.089, 15.68], [-1.8, -5.527, 15.57], [-7.669, -2.245, 17.48], [-3.756, -0.516, 17.727], [-3.617, -10.522, 17.574], [-7.7, -5.412, 17.716], [-3.673, -3.974, 17.645], [-7.811, -8.846, 17.387], [-3.82, -7.01, 17.772], [-1.554, -3.939, 19.753], [-5.48, -2.324, 19.715], [-1.528, -0.767, 19.698], [-9.395, -7.287, 19.578], [-5.655, -5.484, 19.869], [-9.648, -10.373, 19.759], [-5.522, -8.999, 19.46], [-7.431, -3.715, 21.882], [-3.346, -2.183, 21.836], [-7.355, -0.64, 21.783], [-7.26, -7.336, 21.667], [-3.23, -5.56, 21.662], [-7.375, -10.45, 21.76], [-3.446, -8.628, 21.755], [-0.991, -5.719, 23.699], [-5.045, -4.136, 23.73], [-1.285, -2.26, 23.971], [-9.316, -8.902, 23.852], [-5.425, -7.256, 24.039], [-5.276, -0.905, 24.084], [-5.129, -10.477, 23.882]]}}, {"contact_face": "(110)", "contact_strains_percent": [2.0, -6.1], "area_angstrom2": 114.2, "formula": "Al30In33P65Sn73", "electron_barrier_eV": 1.14, "hole_barrier_eV": 1.09, "interface_energy_J_per_m2": 0.56, "k_mesh": [4, 2, 1], "largest_force_eV_per_angstrom": 0.061, "relaxation_settled": true, "thickest_mixed_layer_angstrom": 0.0, "contact_atoms": 73, "contact_atoms_over_3.6_angstrom_from_the_semiconductors": 57, "structure_from_the_learned_potential": {"lattice_angstrom": [[-8.024, 5.692, 0.0], [-4.012, -11.384, 0.0], [1.209, -4.892, 44.542]], "species": ["Sn", "Sn", "Sn", "Sn", "Sn", "Sn", "Sn", "Sn", "Sn", "Sn", "Sn", "Sn", "Sn", "Sn", "Sn", "Sn", "Sn", "Sn", "In", "In", "In", "P", "In", "P", "P", "P", "P", "P", "P", "P", "P", "Al", "P", "Al", "Al", "Al", "Al", "In", "In", "In", "In", "In", "P", "P", "P", "P", "P", "Al", "P", "Al", "P", "Al", "P", "Al", "P", "Al", "P", "In", "In", "In", "In", "In", "P", "P", "P", "P", "P", "Al", "P", "Al", "P", "Al", "P", "Al", "P", "Al", "P", "In", "In", "In", "In", "In", "P", "P", "P", "P", "P", "Al", "P", "Al", "P", "Al", "P", "Al", "P", "Al", "P", "In", "In", "In", "In", "In", "P", "P", "P", "P", "P", "Al", "P", "Al", "P", "Al", "P", "Al", "P", "Al", "P", "P", "P", "P", "P", "P", "In", "In", "In", "In", "In", "Al", "Al", "Al", "Al", "P", "P", "Al", "P", "P", "P", "P", "P", "P", "P", "P", "In", "In", "In", "In", "Sn", "Sn", "Sn", "Sn", "Sn", "Sn", "Sn", "Sn", "Sn", "Sn", "Sn", "Sn", "Sn", "Sn", "Sn", "Sn", "Sn", "Sn", "Sn", "Sn", "Sn", "Sn", "Sn", "Sn", "Sn", "Sn", "Sn", "Sn", "Sn", "Sn", "Sn", "Sn", "Sn", "Sn", "Sn", "Sn", "Sn", "Sn", "Sn", "Sn", "Sn", "Sn", "Sn", "Sn", "Sn", "Sn", "Sn", "Sn", "Sn", "Sn", "Sn", "Sn", "Sn", "Sn", "Sn"], "cartesian_positions_angstrom": [[-9.61, -5.789, -17.02], [-5.635, -10.353, -17.263], [-1.306, -1.956, -16.458], [-1.625, -5.02, -16.669], [-5.249, -0.749, -16.528], [-5.506, -3.847, -16.775], [-5.484, 2.593, -16.644], [-6.425, -6.98, -15.861], [-3.454, -7.396, -16.02], [-7.988, -2.027, -16.066], [-2.207, 1.649, -14.475], [-8.082, 5.378, -14.306], [-9.901, -4.023, -14.662], [-4.677, 0.35, -13.862], [-7.343, -5.196, -13.737], [-4.097, -5.12, -14.035], [-7.762, 0.444, -13.99], [-1.996, -3.167, -12.445], [-5.955, 2.666, -12.222], [-5.977, -8.406, -11.99], [-6.048, -3.026, -12.122], [-4.005, -1.432, -12.037], [-10.021, -2.717, -12.097], [-8.054, -6.956, -11.95], [-8.046, 4.212, -11.996], [-3.992, -6.847, -11.991], [-7.939, -1.255, -12.001], [-10.042, -4.374, -10.117], [-2.0, 1.248, -10.104], [-1.991, -4.341, -10.092], [-5.978, 1.281, -10.046], [-8.009, 5.66, -10.065], [-6.028, -4.409, -9.98], [-4.011, -0.075, -10.047], [-8.044, -5.688, -9.964], [-8.006, 0.024, -10.008], [-3.993, -5.651, -9.96], [-6.015, -8.572, -8.058], [-10.037, -2.864, -8.047], [-6.008, 2.834, -8.034], [-1.986, -2.835, -8.039], [-6.024, -2.823, -8.01], [-8.001, 4.406, -8.034], [-8.019, -7.006, -7.997], [-3.998, -1.299, -8.013], [-8.04, -1.288, -8.02], [-4.012, -7.002, -8.007], [-8.024, -5.692, -6.018], [-6.018, 1.294, -6.018], [-8.024, 0.0, -6.018], [-10.03, -4.398, -6.018], [-4.012, -5.692, -6.018], [-2.006, 1.294, -6.018], [-4.012, 0.0, -6.018], [-6.018, -4.398, -6.018], [-12.035, -5.692, -6.018], [-2.006, -4.398, -6.018], [-6.018, 2.846, -4.012], [-10.03, -2.846, -4.012], [-6.018, -8.538, -4.012], [-6.018, -2.846, -4.012], [-2.006, -2.846, -4.012], [-8.024, -6.986, -4.012], [-8.024, -1.294, -4.012], [-4.012, -6.986, -4.012], [-4.012, -1.294, -4.012], [-8.024, 4.398, -4.012], [-8.024, -5.692, -2.006], [-6.018, 1.294, -2.006], [-8.024, 0.0, -2.006], [-10.03, -4.398, -2.006], [-4.012, -5.692, -2.006], [-2.006, 1.294, -2.006], [-4.012, 0.0, -2.006], [-6.018, -4.398, -2.006], [-12.035, -5.692, -2.006], [-2.006, -4.398, -2.006], [-6.018, 2.846, 0.0], [-10.03, -2.846, 0.0], [-6.018, -8.538, 0.0], [-6.018, -2.846, 0.0], [-2.006, -2.846, 0.0], [-8.024, -6.986, 0.0], [-8.024, -1.294, 0.0], [-4.012, -6.986, 0.0], [-4.012, -1.294, 0.0], [-8.024, 4.398, 0.0], [-8.024, -5.692, 2.006], [-6.018, 1.294, 2.006], [-8.024, 0.0, 2.006], [-10.03, -4.398, 2.006], [-4.012, -5.692, 2.006], [-2.006, 1.294, 2.006], [-4.012, 0.0, 2.006], [-6.018, -4.398, 2.006], [-12.035, -5.692, 2.006], [-2.006, -4.398, 2.006], [-6.018, 2.846, 4.012], [-10.03, -2.846, 4.012], [-6.018, -8.538, 4.012], [-6.018, -2.846, 4.012], [-2.006, -2.846, 4.012], [-8.024, -6.986, 4.012], [-8.024, -1.294, 4.012], [-4.012, -6.986, 4.012], [-4.012, -1.294, 4.012], [-8.024, 4.398, 4.012], [-8.024, -5.692, 6.018], [-6.018, 1.294, 6.018], [-8.024, 0.0, 6.018], [-10.03, -4.398, 6.018], [-4.012, -5.692, 6.018], [-2.006, 1.294, 6.018], [-4.012, 0.0, 6.018], [-6.018, -4.398, 6.018], [-12.035, -5.692, 6.018], [-2.006, -4.398, 6.018], [-3.992, -7.015, 7.994], [-8.043, -1.307, 8.004], [-4.005, -1.328, 7.98], [-8.06, -6.992, 8.019], [-8.019, 4.396, 8.013], [-6.039, -2.846, 8.02], [-6.03, 2.823, 8.052], [-1.991, -2.874, 8.078], [-6.032, -8.526, 8.037], [-10.026, -2.894, 8.075], [-4.016, -5.704, 9.964], [-7.978, -0.035, 10.004], [-4.0, 0.0, 9.936], [-8.113, -5.743, 10.046], [-6.076, -4.512, 9.939], [-5.998, 1.282, 10.072], [-8.034, 5.71, 9.991], [-1.983, -4.415, 10.135], [-2.005, 1.304, 10.06], [-10.059, -4.344, 10.195], [-3.949, -1.47, 11.764], [-8.138, -7.121, 12.015], [-7.854, -1.349, 11.97], [-4.089, -6.901, 12.001], [-8.084, 4.297, 11.886], [-5.939, -3.065, 11.999], [-6.034, -8.584, 12.139], [-6.143, 2.643, 12.293], [-10.022, -2.691, 12.247], [-1.996, -3.042, 12.398], [-7.306, 0.332, 13.941], [-4.869, -5.197, 13.82], [-7.71, -5.791, 14.172], [-4.454, -0.427, 14.051], [-7.773, 5.529, 14.13], [-2.273, 1.319, 14.602], [-9.684, -3.817, 14.847], [-7.61, -1.725, 16.175], [-3.601, -2.954, 15.24], [-7.492, -7.902, 16.25], [-4.686, -6.654, 16.457], [-1.396, -2.593, 17.098], [-6.656, 3.298, 15.779], [-5.644, -3.959, 17.316], [-9.798, 0.014, 17.21], [-6.068, 0.695, 17.311], [-10.204, -5.426, 17.334], [-1.481, 0.471, 17.402], [-3.799, -2.646, 19.241], [-3.67, -5.89, 19.458], [-7.925, 1.658, 19.402], [-3.795, -8.955, 19.0], [-7.871, -1.551, 19.424], [-3.845, 0.398, 19.214], [-7.757, 4.699, 19.666], [-7.937, -4.648, 19.141], [-7.851, -7.808, 19.316], [-5.793, 3.458, 21.578], [-5.973, 0.335, 21.394], [-5.833, -9.087, 21.229], [-5.813, -2.835, 21.51], [-1.978, -0.806, 21.539], [-10.069, -4.595, 21.31], [-6.035, -5.933, 21.244], [-2.049, -4.02, 21.459], [-9.878, -1.534, 21.623], [-4.002, -4.227, 23.767], [-4.192, -7.351, 23.45], [-8.021, 0.284, 23.602], [-4.017, -10.505, 23.623], [-7.957, -2.973, 23.624], [-4.187, -1.02, 23.529], [-8.14, 3.402, 23.534], [-8.136, -6.0, 23.418], [-3.855, 2.04, 23.53], [-6.098, 2.064, 25.552], [-6.276, -1.258, 25.773], [-1.928, 0.791, 25.918], [-6.058, -4.36, 26.007], [-2.316, -2.296, 25.652], [-10.151, -6.285, 25.544], [-6.366, -7.451, 25.515], [-10.158, -0.058, 25.717], [-10.238, -3.07, 25.614]]}, "structure_relaxed_in_r2scan": {"lattice_angstrom": [[-8.024, 5.692, 0.0], [-4.012, -11.384, 0.0], [1.183, -4.717, 44.618]], "species": ["Sn", "Sn", "Sn", "Sn", "Sn", "Sn", "Sn", "Sn", "Sn", "Sn", "Sn", "Sn", "Sn", "Sn", "Sn", "Sn", "Sn", "Sn", "In", "In", "In", "P", "In", "P", "P", "P", "P", "P", "P", "P", "P", "Al", "P", "Al", "Al", "Al", "Al", "In", "In", "In", "In", "In", "P", "P", "P", "P", "P", "Al", "P", "Al", "P", "Al", "P", "Al", "P", "Al", "P", "In", "In", "In", "In", "In", "P", "P", "P", "P", "P", "Al", "P", "Al", "P", "Al", "P", "Al", "P", "Al", "P", "In", "In", "In", "In", "In", "P", "P", "P", "P", "P", "Al", "P", "Al", "P", "Al", "P", "Al", "P", "Al", "P", "In", "In", "In", "In", "In", "P", "P", "P", "P", "P", "Al", "P", "Al", "P", "Al", "P", "Al", "P", "Al", "P", "P", "P", "P", "P", "P", "In", "In", "In", "In", "In", "Al", "Al", "Al", "Al", "P", "P", "Al", "P", "P", "P", "P", "P", "P", "P", "P", "In", "In", "In", "In", "Sn", "Sn", "Sn", "Sn", "Sn", "Sn", "Sn", "Sn", "Sn", "Sn", "Sn", "Sn", "Sn", "Sn", "Sn", "Sn", "Sn", "Sn", "Sn", "Sn", "Sn", "Sn", "Sn", "Sn", "Sn", "Sn", "Sn", "Sn", "Sn", "Sn", "Sn", "Sn", "Sn", "Sn", "Sn", "Sn", "Sn", "Sn", "Sn", "Sn", "Sn", "Sn", "Sn", "Sn", "Sn", "Sn", "Sn", "Sn", "Sn", "Sn", "Sn", "Sn", "Sn", "Sn", "Sn"], "cartesian_positions_angstrom": [[-9.445, -5.913, -16.904], [-5.579, -10.379, -17.301], [-1.265, -1.978, -16.446], [-1.562, -5.038, -16.568], [-5.217, -0.843, -16.502], [-5.547, -3.904, -16.851], [-5.537, 2.452, -16.674], [-6.367, -6.897, -15.871], [-3.422, -7.468, -16.107], [-8.028, -2.034, -16.184], [-2.276, 1.684, -14.525], [-8.167, 5.403, -14.26], [-9.961, -4.01, -14.682], [-4.714, 0.307, -13.841], [-7.338, -5.146, -13.733], [-4.085, -5.163, -14.043], [-7.79, 0.604, -13.874], [-1.989, -3.177, -12.396], [-6.002, 2.684, -12.199], [-6.0, -8.411, -12.001], [-6.06, -2.988, -12.1], [-3.999, -1.45, -12.032], [-10.018, -2.754, -12.102], [-8.073, -6.952, -11.982], [-8.072, 4.233, -11.965], [-3.992, -6.878, -12.004], [-7.96, -1.246, -12.018], [-10.043, -4.373, -10.105], [-2.015, 1.262, -10.104], [-1.991, -4.364, -10.07], [-5.978, 1.28, -10.044], [-8.024, 5.679, -10.05], [-6.032, -4.418, -9.989], [-4.014, -0.08, -10.045], [-8.052, -5.699, -9.977], [-8.003, 0.008, -10.003], [-3.998, -5.668, -9.972], [-6.022, -8.572, -8.061], [-10.038, -2.862, -8.048], [-6.012, 2.835, -8.039], [-1.987, -2.839, -8.04], [-6.02, -2.834, -8.017], [-8.008, 4.406, -8.028], [-8.023, -7.005, -7.998], [-4.002, -1.305, -8.009], [-8.035, -1.299, -8.013], [-4.018, -7.006, -8.008], [-8.024, -5.692, -6.018], [-6.018, 1.294, -6.018], [-8.024, 0.0, -6.018], [-10.03, -4.398, -6.018], [-4.012, -5.692, -6.018], [-2.006, 1.294, -6.018], [-4.012, 0.0, -6.018], [-6.018, -4.398, -6.018], [-12.035, -5.692, -6.018], [-2.006, -4.398, -6.018], [-6.018, 2.846, -4.012], [-10.03, -2.846, -4.012], [-6.018, -8.538, -4.012], [-6.018, -2.846, -4.012], [-2.006, -2.846, -4.012], [-8.024, -6.986, -4.012], [-8.024, -1.294, -4.012], [-4.012, -6.986, -4.012], [-4.012, -1.294, -4.012], [-8.024, 4.398, -4.012], [-8.024, -5.692, -2.006], [-6.018, 1.294, -2.006], [-8.024, 0.0, -2.006], [-10.03, -4.398, -2.006], [-4.012, -5.692, -2.006], [-2.006, 1.294, -2.006], [-4.012, 0.0, -2.006], [-6.018, -4.398, -2.006], [-12.035, -5.692, -2.006], [-2.006, -4.398, -2.006], [-6.018, 2.846, 0.0], [-10.03, -2.846, 0.0], [-6.018, -8.538, 0.0], [-6.018, -2.846, 0.0], [-2.006, -2.846, 0.0], [-8.024, -6.986, 0.0], [-8.024, -1.294, 0.0], [-4.012, -6.986, 0.0], [-4.012, -1.294, 0.0], [-8.024, 4.398, 0.0], [-8.024, -5.692, 2.006], [-6.018, 1.294, 2.006], [-8.024, 0.0, 2.006], [-10.03, -4.398, 2.006], [-4.012, -5.692, 2.006], [-2.006, 1.294, 2.006], [-4.012, 0.0, 2.006], [-6.018, -4.398, 2.006], [-12.035, -5.692, 2.006], [-2.006, -4.398, 2.006], [-6.018, 2.846, 4.012], [-10.03, -2.846, 4.012], [-6.018, -8.538, 4.012], [-6.018, -2.846, 4.012], [-2.006, -2.846, 4.012], [-8.024, -6.986, 4.012], [-8.024, -1.294, 4.012], [-4.012, -6.986, 4.012], [-4.012, -1.294, 4.012], [-8.024, 4.398, 4.012], [-8.024, -5.692, 6.018], [-6.018, 1.294, 6.018], [-8.024, 0.0, 6.018], [-10.03, -4.398, 6.018], [-4.012, -5.692, 6.018], [-2.006, 1.294, 6.018], [-4.012, 0.0, 6.018], [-6.018, -4.398, 6.018], [-12.035, -5.692, 6.018], [-2.006, -4.398, 6.018], [-3.99, -7.016, 7.995], [-8.048, -1.324, 7.986], [-4.003, -1.345, 7.966], [-8.05, -6.99, 8.017], [-8.022, 4.398, 8.011], [-6.039, -2.855, 8.024], [-6.025, 2.842, 8.027], [-1.985, -2.881, 8.079], [-6.026, -8.528, 8.042], [-10.031, -2.903, 8.079], [-4.019, -5.72, 9.977], [-7.976, -0.056, 9.979], [-3.999, -0.008, 9.91], [-8.108, -5.751, 10.053], [-6.071, -4.514, 9.944], [-6.001, 1.265, 10.004], [-8.026, 5.709, 9.996], [-1.978, -4.427, 10.128], [-2.005, 1.292, 10.05], [-10.051, -4.341, 10.2], [-3.956, -1.46, 11.752], [-8.136, -7.176, 11.998], [-7.844, -1.34, 11.962], [-4.096, -6.927, 12.011], [-8.061, 4.286, 11.89], [-5.938, -3.063, 11.996], [-6.027, -8.626, 12.141], [-6.14, 2.592, 12.198], [-10.005, -2.68, 12.245], [-2.001, -3.015, 12.353], [-7.28, 0.383, 13.875], [-4.958, -5.254, 13.812], [-7.781, -5.896, 14.191], [-4.444, -0.439, 14.051], [-7.746, 5.526, 14.122], [-2.243, 1.277, 14.63], [-9.665, -3.822, 14.836], [-7.498, -1.655, 16.16], [-3.572, -3.018, 15.12], [-7.489, -7.968, 16.281], [-4.7, -6.742, 16.465], [-1.518, -2.716, 17.158], [-6.736, 3.442, 16.015], [-5.608, -4.022, 17.332], [-9.807, -0.116, 17.242], [-5.985, 0.764, 17.272], [-10.254, -5.242, 17.412], [-1.564, 0.351, 17.488], [-3.798, -2.658, 19.215], [-3.668, -5.86, 19.507], [-7.872, 1.62, 19.405], [-3.943, -8.865, 18.792], [-7.92, -1.595, 19.517], [-3.909, 0.369, 19.308], [-7.735, 4.67, 19.716], [-7.91, -4.653, 19.1], [-7.826, -7.859, 19.36], [-5.767, 3.483, 21.682], [-6.015, 0.346, 21.451], [-5.762, -9.084, 21.278], [-5.818, -2.873, 21.556], [-1.954, -0.832, 21.577], [-10.096, -4.56, 21.25], [-6.076, -5.939, 21.247], [-2.067, -4.0, 21.463], [-9.856, -1.536, 21.726], [-3.938, -4.224, 23.816], [-4.205, -7.297, 23.461], [-8.108, 0.342, 23.635], [-3.946, -10.439, 23.659], [-7.897, -2.88, 23.767], [-4.21, -1.005, 23.52], [-8.109, 3.463, 23.651], [-8.132, -5.896, 23.422], [-3.806, 2.052, 23.573], [-6.005, 2.038, 25.644], [-6.264, -1.133, 25.837], [-1.926, 0.854, 25.879], [-6.053, -4.311, 26.094], [-2.365, -2.206, 25.714], [-10.124, -6.294, 25.581], [-6.357, -7.396, 25.539], [-10.163, -0.028, 25.854], [-10.222, -3.088, 25.718]]}}], "notes_on_the_results": {"notes": ["the search could add or remove atoms at the chemical potentials given, as if from a reservoir, and the interface energy includes what that gained; had the two crystals been their only source, with pure elements left over or the alloy's proportions shifted, the same cells would give 0.59 J/m², or less if those elements reacted in turn", "in cell 1 the thin contact has sheared, changed its structure or lost its order, as most atoms in its middle have left its crystal's sites, and the interface energy includes what that gained"]}, "run_times": ["structure search with the learned potential PET-MAD, 5 runs (114 to 201 atoms): 512 to 1,202 s each on 16 vCPUs (AMD EPYC).", "r²SCAN relaxation in our DFT code, 3 runs (150 to 186 atoms): 139 to 310 s each on 16 vCPUs (AMD EPYC, Intel Xeon).", "r²SCAN single point in our DFT code (186 atoms): 198 s on 60 vCPUs (AMD EPYC).", "r²SCAN single point in our DFT code, 2 runs (150 to 155 atoms): 142 to 195 s each on 16 vCPUs (AMD EPYC).", "r²SCAN relaxation in our DFT code (201 atoms): 157 s on 60 vCPUs (AMD EPYC).", "r²SCAN single point in our DFT code (201 atoms): 136 s on 60 vCPUs (AMD EPYC)."]}